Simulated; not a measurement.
{"formula": "KNaNbOF5", "space_group": "P4/nmm", "property": "phonon spectrum", "method": {"name": "harmonic phonons by finite displacements in r²SCAN", "program": "The DFT code for the forces and phonopy 4.13 for the interpolation, with our own scripts for the force constants and sums", "known_error": "In our tests of r²SCAN on insulators without moments, the highest optical frequency at Γ, without any longitudinal shift, was typically 1.3% from the measured one (91 crystals) and the entropy at 298 K 1.2% (62), with nine in ten within about 6 and 4%, but one soft polar mode was 30% too low."}, "notes": ["The force constants are from frozen waves at 8 distinct wavevectors, on a superlattice that is at least 16 Å across.", "The LO–TO splitting is from Born charges and ε∞ found by perturbation theory with r²SCAN.", "The optical frequencies at Γ are without the shift of the longitudinal modes.", "The sums over the modes are given whether or not the crystal survives to each temperature, and leave out anharmonicity and thermal expansion.", "An instability between the calculated wavevectors could be missed, as could a weak one to a uniform strain.", "The Debye temperature is that of a Debye spectrum with the same mean frequency, and can lie far from the usual one, which rests on the sound waves.", "The dispersion's lines are in the reciprocal axes of the conventional cell, and run from Γ up to the wave that doubles the primitive cell. A point with * is interpolated, which is least sure for the lowest branches, and can make a real mode imaginary. At ζ = 0 the longitudinal modes have their shift for that direction.", "The remaining notes are on the crystal's structure and ground state.", "In a wide-gap oxide of Ti, V, Nb, Ta, Mo or W, the gap in r²SCAN is typically 0 to 15% below the measured edge of absorption, by our tests."], "caution": "Some of these results are doubtful; see the notes after them.", "structure": {"origin_choice": 2, "cell": {"a": 5.918, "c": 8.514}, "sites": [["K", "2a", 0.75, 0.25, 0], ["Na", "2c", 0.25, 0.25, 0.266], ["Nb", "2c", 0.25, 0.25, 0.736], ["O", "2c", 0.25, 0.25, 0.5336], ["F", "2c", 0.25, 0.25, 0.9905], ["F", "8j", 0.0191, 0.0191, 0.7751]], "relaxed_in": "r²SCAN", "starting_structure": "a calculated one from the Materials Project"}, "values": {"has_imaginary_modes": null, "highest_frequency_cm-1": 1012, "optical_frequencies_at_gamma_cm-1": [23, 23, 54, 57, 67, 67, 93, 101, 101, 106, 106, 119, 119, 123, 145, 145, 151, 154, 154, 189, 189, 190, 194, 199, 201, 201, 212, 252, 252, 259, 269, 269, 269, 270, 270, 282, 290, 290, 305, 361, 389, 492, 493, 546, 546, 551, 551, 602, 603, 972, 979], "highest_longitudinal_frequency_at_gamma_cm-1": 1012, "frequencies_at_zone_boundary_cm-1": {"Z": [19, 19, 49, 49, 54, 57, 66, 66, 70, 86, 86, 92, 106, 106, 120, 120, 123, 148, 148, 151, 151, 162, 191, 193, 193, 194, 198, 198, 208, 228, 257, 257, 258, 258, 261, 267, 280, 280, 286, 286, 294, 296, 360, 431, 492, 493, 548, 548, 549, 549, 602, 614, 982, 1011], "M": [46, 46, 50, 50, 69, 69, 86, 86, 90, 90, 94, 94, 108, 108, 127, 127, 135, 135, 151, 151, 153, 153, 186, 186, 194, 194, 194, 194, 208, 208, 242, 242, 265, 265, 270, 270, 284, 284, 292, 292, 301, 301, 368, 368, 532, 532, 551, 551, 568, 568, 594, 594, 970, 970], "R": [56, 56, 58, 58, 70, 70, 78, 78, 87, 87, 108, 108, 112, 112, 118, 118, 136, 136, 142, 142, 159, 159, 186, 186, 206, 206, 214, 214, 216, 216, 244, 244, 253, 253, 260, 260, 280, 280, 283, 283, 300, 300, 371, 371, 505, 505, 533, 533, 583, 583, 612, 612, 978, 978], "X": [57, 57, 58, 58, 75, 75, 76, 76, 87, 87, 95, 95, 114, 114, 117, 117, 136, 136, 142, 142, 157, 157, 185, 185, 202, 202, 213, 213, 216, 216, 245, 245, 250, 250, 273, 273, 279, 279, 280, 280, 300, 300, 371, 371, 505, 505, 533, 533, 590, 590, 613, 613, 972, 972], "A": [59, 59, 63, 63, 75, 75, 80, 80, 87, 87, 87, 87, 108, 108, 127, 127, 138, 138, 153, 153, 153, 153, 189, 189, 191, 191, 192, 192, 224, 224, 242, 242, 266, 266, 268, 268, 273, 273, 293, 293, 301, 301, 368, 368, 530, 530, 556, 556, 563, 563, 595, 595, 973, 973]}, "dispersion_cm-1": {"(ζ, 0, 0)": {"ζ = 0": [0, 0, 0, 22, 22, 54, 57, 67, 67, 93, 101, 102, 106, 119, 119, 119, 123, 145, 147, 151, 154, 154, 189, 189, 190, 194, 199, 201, 212, 238, 252, 259, 269, 269, 269, 270, 270, 275, 282, 290, 290, 305, 361, 389, 493, 493, 546, 551, 551, 602, 603, 626, 972, 978], "ζ = 1/4*": [26, 38, 43, 45, 53, 66, 68, 78, 85, 87, 95, 96, 109, 117, 118, 119, 127, 143, 144, 150, 151, 156, 185, 187, 199, 199, 201, 211, 212, 228, 244, 253, 258, 263, 271, 273, 276, 277, 279, 287, 294, 304, 363, 382, 497, 498, 542, 543, 569, 600, 604, 622, 971, 976], "ζ = 1/2": [57, 57, 58, 58, 75, 75, 76, 76, 87, 87, 95, 95, 114, 114, 117, 117, 136, 136, 142, 142, 157, 157, 185, 185, 202, 202, 213, 213, 216, 216, 245, 245, 250, 250, 273, 273, 279, 279, 280, 280, 300, 300, 371, 371, 505, 505, 533, 533, 590, 590, 613, 613, 972, 972]}, "(ζ, ζ, 0)": {"ζ = 0": [0, 0, 0, 22, 22, 54, 57, 67, 67, 93, 101, 102, 106, 119, 119, 119, 123, 145, 147, 151, 154, 154, 189, 189, 190, 194, 199, 201, 212, 238, 252, 259, 269, 269, 269, 270, 270, 275, 282, 290, 290, 305, 361, 389, 493, 493, 546, 551, 551, 602, 603, 626, 972, 978], "ζ = 1/4": [32, 35, 40, 66, 69, 75, 76, 81, 81, 89, 92, 98, 103, 112, 122, 125, 134, 138, 149, 150, 150, 153, 187, 189, 191, 198, 198, 210, 214, 219, 247, 248, 250, 262, 270, 275, 276, 281, 286, 287, 295, 303, 365, 376, 504, 505, 548, 559, 561, 596, 601, 608, 970, 974], "ζ = 1/2": [46, 46, 50, 50, 69, 69, 86, 86, 90, 90, 94, 94, 108, 108, 127, 127, 135, 135, 151, 151, 153, 153, 186, 186, 194, 194, 194, 194, 208, 208, 242, 242, 265, 265, 270, 270, 284, 284, 292, 292, 301, 301, 368, 368, 532, 532, 551, 551, 568, 568, 594, 594, 970, 970]}, "(0, 0, ζ)": {"ζ = 0": [0, 0, 0, 22, 22, 54, 57, 67, 67, 93, 101, 101, 106, 106, 119, 119, 123, 145, 145, 154, 154, 155, 189, 189, 190, 194, 199, 201, 201, 244, 252, 252, 259, 269, 269, 269, 270, 270, 290, 290, 293, 305, 361, 429, 493, 493, 546, 546, 551, 551, 603, 612, 978, 1012], "ζ = 1/4*": [14, 14, 36, 36, 45, 54, 57, 66, 66, 95, 95, 96, 105, 105, 120, 120, 123, 146, 146, 153, 153, 158, 190, 190, 191, 194, 200, 200, 202, 237, 253, 253, 260, 263, 263, 268, 276, 276, 289, 289, 293, 301, 361, 430, 492, 493, 546, 546, 550, 550, 603, 613, 980, 1012], "ζ = 1/2": [19, 19, 49, 49, 54, 57, 66, 66, 70, 86, 86, 92, 106, 106, 120, 120, 123, 148, 148, 151, 151, 162, 191, 193, 193, 194, 198, 198, 208, 228, 257, 257, 258, 258, 261, 267, 280, 280, 286, 286, 294, 296, 360, 431, 492, 493, 548, 548, 549, 549, 602, 614, 982, 1011]}}, "density_of_states": {"bin_width_cm-1": 100, "percent_of_modes": [21, 26, 28, 5, 1, 11, 3, 0, 0, 4, 0]}, "mean_frequency_cm-1": 264, "mean_frequency_by_element_cm-1": {"K": 118, "Na": 206, "Nb": 266, "O": 411, "F": 274}, "debye_temperature_of_the_mean_frequency_K": 506, "widest_gap_cm-1": 344, "branch_groups": [{"branches": 22, "range_cm-1": [0, 162], "kinetic_energy_percent": {"F": 48, "K": 26, "Nb": 13, "O": 10}}, {"branches": 20, "range_cm-1": [184, 305], "kinetic_energy_percent": {"F": 53, "Na": 27, "O": 10}}, {"branches": 2, "range_cm-1": [360, 431], "kinetic_energy_percent": {"F": 94}}, {"branches": 8, "range_cm-1": [492, 626], "kinetic_energy_percent": {"F": 85, "Nb": 14}}, {"branches": 2, "range_cm-1": [970, 1012], "kinetic_energy_percent": {"O": 86, "Nb": 13}}], "zero_point_energy_meV_per_atom": 49.0, "vibrational_free_energy_meV_per_atom": {"50 K": 48, "100 K": 45, "200 K": 29, "298 K": 4, "600 K": -112, "1000 K": -323}, "vibrational_entropy_J_per_K_mol_atoms": {"50 K": 3.4, "100 K": 9.7, "200 K": 20.5, "298 K": 28.4, "600 K": 44.3, "1000 K": 56.6}, "isochoric_heat_capacity_J_per_K_mol_atoms": {"50 K": 6.0, "100 K": 12.4, "200 K": 18.5, "298 K": 21.2, "600 K": 23.7, "1000 K": 24.5}, "isochoric_specific_heat_at_298_K_J_per_g_K": 0.716, "mean_on_site_force_constant_N_per_m": {"K": 36, "Na": 61, "Nb": 703, "O": 286, "F": 120}, "rms_displacement_along_one_axis_at_298_K_Å": null, "rms_displacement_along_one_axis_at_0_K_Å": null, "rms_displacement_by_axis_at_298_K_Å": null}, "measured": ["Measured: highest zone-centre phonon 975 cm⁻¹ (ATR infrared spectroscopy)."], "ground_state": {"method": "r²SCAN", "program": "dft", "energy_above_hull_meV_per_atom": 9, "magnetic_order": "none"}, "notes_on_the_results": {"notes": ["The zone's boundary is listed only where a wave doubles the cell. The softest mode there has 36% of its kinetic energy on F, 35% on Nb and 17% on K, and moves the atoms mostly perpendicular to c.", "A mode at Γ or on the zone's boundary is too soft, beside the calculation's noise, to be sure of its frequency or that it's real, so the displacements are unsettled and may be far off, and the sums at 50 to 200 K are less sure than the rest."]}, "run_times": {"this_property": ["r²SCAN single point, 15 runs (18 atoms, 32 k-points): 15 to 23 s each on 4 vCPUs (AMD EPYC), summing to 4.9 min.", "r²SCAN single point, 51 runs: from 9 s (36 atoms, 16 k-points) to 24 s (72 atoms, 8 k-points) on 16 vCPUs, summing to 13 min.", "r²SCAN DFPT permittivity and Born charges with their ground state (18 atoms, 36 k-points, further k-points of its own for the field's response): 9 s on 16 vCPUs (AMD EPYC).", "phonopy, phonon spectrum and thermal properties from given force constants (18 atoms): 3 s on 4 vCPUs (AMD EPYC).", "phonopy, phonon density of states from given force constants (18 atoms): 3 s on 4 vCPUs (AMD EPYC).", "phonopy, phonon dispersion from given force constants (18 atoms): 2 s on 4 vCPUs (AMD EPYC).", "Together these used 3.7 vCPU-hours."]}}